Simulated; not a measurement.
{"film": "amorphous GeS₂", "gas": "NH₃", "bond": "Ge–S", "reaction": "Ge–S + NH₃ → Ge–NH₂ + H–S", "method": "Plane-wave PAW DFT in VASP 6.6.1, at Γ, in fixed periodic cells with one molecule and no spin. The learned potential PET-MAD, with D3(BJ), proposed paths from each bond's roomiest sides, chose the bonds that DFT repeats, and chose the optimiser's steps. r²SCAN+rVV10 converged every minimum and saddle on its own forces at 400 eV, and relaxed down both sides of each saddle. Vibrations, and the energies that an outcome or a doubt quotes, are also at those settings. The other energies are single points at those structures, at 600 eV and with harder PAW datasets for most non-metals, in r²SCAN+rVV10, r²SCAN, rev-vdW-DF2 and PBE0-D3(BJ), of which the last three may prefer other structures. The top and the products were also tried as a triplet and with opposed spins, in r²SCAN+rVV10.", "cells": "The film is modelled by 6 periodic cells, with no surface, which were chosen from 10 for a low energy and a wide gap. First a learned NEP potential quenched them from the melt at a median of about 0.5 K/ps under 0.3 GPa, and the learned PET-MAD-S 1.6 annealed those. r²SCAN, in an earlier build of our DFT code, then aged each by keeping whichever of over 100 local disturbances lowered it, and r²SCAN+rVV10 relaxed it to zero stress. This record uses 3 of them, with their atoms relaxed again in VASP.", "atoms_in_a_cell": {"Ge": 34, "S": 68}, "check_against_measurements": "These reactions missed our check against the literature, which is thin, and covers only H₂O and H₂ at Si–O, Ge–O, Si–Si and Si–N. With zero-point energies, r²SCAN+rVV10's lowest energies of reaction were 0.5 to 1.6 eV under four measured enthalpies, in silica, a sodium silicate and amorphous silicon, with one sign right. That mean error of 1.1 eV, or 530% of their size, misses both our first mark of 35% and the looser 0.3 eV that replaced it. Looking afterwards, we found each measured value between our lowest and typical ones, so these quickly made cells' most strained bonds are probably weaker than those that such measurements see. Only two of three measured orders were right, as H₂ came out harder to free from silicon than from its nitride. Two barriers met their mark of 25% on average, which says little: H₂'s release from silicon was 36% too high, and SiO₂'s typical barrier for H₂O matched a value that a model only extrapolates from the growth of cracks.", "known_errors": "In 14 such reactions of small molecules, all four functionals put the top too low against CCSD(T), by 0.16 to 0.23 eV on average (12 to 18%). So their agreement doesn't bound the error, and a rate may be 10³ to 10⁴ times too high at 25 °C, though tunnelling would raise the true one. Their energies of reaction were 0.03 to 0.05 eV off (4 to 8%). At 26 bonds in films, none of them a sulphide or selenide, our second DFT code agreed in r²SCAN+rVV10 to about 0.01 eV (1 to 2%). So did a 2×2×2 mesh, but for In₂O₃ and silicon's Si–Si, where it was 0.05 to 0.08 eV higher (3 to 13%). The search can miss the molecule's lowest pose near a bond, which leaves a barrier too low. The rest is by the learned potential. In a cell twice as wide, tops moved by 0.05 eV on average (3%) and products by 0.08 eV (13%), mostly down. The choice of random bonds leaves a typical value unsure by about 0.2 eV (11% of a top, and 27% of an energy of reaction), and a lowest value depends on these cells' few most strained bonds. In eight cases of silicon's compounds with no metal, a search with twice the effort moved no lowest or median top or energy of reaction by over 0.07 eV (7% of their mean size).", "definitions": "The molecule H–Y splits across one of the film's bonds M–X, to give M–Y and X–H. Here M is Ge, X is S, and Y is the molecule's N. Energies over the free gas include the strain of making room in a cell of fixed volume, which a surface would spare, and which can outweigh the bonds' own energies in a dense film or for a large molecule. The molecule reacts alone, inside the film. A second molecule, a surface, a charge or a radical can lower the barrier greatly. Other reactions, as where H goes to an atom that isn't bonded to M, weren't searched, and may be easier or end lower. These products too may lie lower once they have moved further apart. The top is the path's highest saddle, and the barrier counts from the lowest minimum found before it, which is usually the intact molecule near the bond or bound to M. Its way through the film to that minimum isn't included, and may be the slower step. The potential also proposed other forms of the molecule and of the products near the path's two ends, and the ways between those and the path weren't followed. The energy of reaction is that of the products' lowest form found. Where the film relaxed lower once the gas was taken away, energies count from that. Rates are for one bond, by harmonic transition-state theory, with no tunnelling or back reaction. Only the molecule, M, X and X's own H vibrate, none more softly than 60 cm⁻¹. A prefactor goes with the barrier as given, and so holds the zero-point term. The rate at 1 bar is the rate once there times the chance that a molecule is there, in equilibrium with an ideal gas, and free energies have each gas at 1 bar. The film needn't last at these temperatures.", "search": "The cells have 395 such bonds. The potential searched 24 at random, and 24 more whose tops or products were their cell's lowest in a quicker look at the rest. At the random ones it found a saddle at 18, products that didn't last at 4 and no path at 2. Those counts aren't DFT's.", "summary_eV": {"the lowest top over the free gas": {"r²SCAN+rVV10": -0.29, "r²SCAN": -0.06, "rev-vdW-DF2": -0.17, "PBE0-D3(BJ)": -0.28, "note": "M and X stay bonded."}, "the barrier at the bond with the lowest top": {"r²SCAN+rVV10": 1.67, "r²SCAN": 1.67, "rev-vdW-DF2": 1.55, "PBE0-D3(BJ)": 1.75, "note": "M and X stay bonded."}, "the lowest energy of reaction": {"r²SCAN+rVV10": -0.67, "r²SCAN": -0.44, "rev-vdW-DF2": -0.53, "PBE0-D3(BJ)": -0.68, "note": "M and X stay bonded."}, "a typical top over the free gas": {"r²SCAN+rVV10": 1.01, "r²SCAN": 1.25, "rev-vdW-DF2": 1.0, "PBE0-D3(BJ)": 1.07, "note": "It's over 3 bonds. A doubt at one of them: The path's own end is only 0.04 eV under its top, so the way on to the products' lowest form may pass higher."}, "a typical barrier": {"r²SCAN+rVV10": 1.26, "r²SCAN": 1.26, "rev-vdW-DF2": 1.18, "PBE0-D3(BJ)": 1.29, "note": "It's over 3 bonds. A doubt at one of them: The path's own end is only 0.04 eV under its top, so the way on to the products' lowest form may pass higher."}, "a typical energy of reaction": {"r²SCAN+rVV10": 0.59, "r²SCAN": 0.84, "rev-vdW-DF2": 0.62, "PBE0-D3(BJ)": 0.6, "note": "It's over 3 bonds."}}, "methods_agree_on": {"the sign of the lowest energy of reaction": true, "the sign of a typical energy of reaction": true, "the order of the bonds' tops": false, "the order of their energies of reaction": true}, "bonds": [{"cell": 1, "atoms_M_and_X": [34, 43], "chosen_for": "being typical", "outcome": "The path has one saddle. The products' lowest form is 0.07 eV under the path's own end.", "over_the_free_gas_and_the_bare_film_eV": {"before the top": {"r²SCAN+rVV10": -0.69, "r²SCAN": -0.47, "rev-vdW-DF2": -0.63, "PBE0-D3(BJ)": -0.63}, "top": {"r²SCAN+rVV10": 1.01, "r²SCAN": 1.23, "rev-vdW-DF2": 0.98, "PBE0-D3(BJ)": 1.15}, "products": {"r²SCAN+rVV10": 0.51, "r²SCAN": 0.73, "rev-vdW-DF2": 0.6, "PBE0-D3(BJ)": 0.48}}, "barrier_eV": {"r²SCAN+rVV10": 1.7, "r²SCAN": 1.7, "rev-vdW-DF2": 1.61, "PBE0-D3(BJ)": 1.78}, "r²SCAN+rVV10": {"zero-point_energies_to_add_eV": {"before the top": 0.1, "top": -0.07, "products": -0.01}, "top's_imaginary_wavenumber_with_the_rest_of_the_film_held_per_cm": 716, "bare_film": {"M's_neighbours_Å": "S 2.21, S 2.23, S 2.24, S 2.26", "X's_neighbours_Å": "Ge 2.21, Ge 2.27", "angles_at_X_from_M_degrees": [99], "distances_Å": {"M–X": 2.21}, "Bader_charges": {"M": 1.4, "X": -0.69}, "gap_at_Γ_eV": {"r²SCAN+rVV10": 1.96, "PBE0-D3(BJ)": 3.29}}, "before the top": {"distances_Å": {"M–X": 2.24, "M–Y": 2.28, "Y–H": 1.03, "X–H": 2.96}, "Bader_charges": {"M": 1.48, "X": -0.71, "Y": -1.25, "H": 0.46}, "Y's_neighbours_Å": "H 1.02, H 1.02, H 1.03", "gap_at_Γ_eV": {"r²SCAN+rVV10": 1.99, "PBE0-D3(BJ)": 3.33}}, "top": {"distances_Å": {"M–X": 2.44, "M–Y": 1.96, "Y–H": 1.65, "X–H": 1.46}, "Bader_charges": {"M": 1.55, "X": -0.56, "Y": -1.29, "H": 0.28}, "gap_at_Γ_eV": {"r²SCAN+rVV10": 1.95, "PBE0-D3(BJ)": 3.29}}, "products": {"distances_Å": {"M–X": 3.21, "M–Y": 1.82, "Y–H": 3.28, "X–H": 1.35}, "Bader_charges": {"M": 1.61, "X": -0.35, "Y": -1.34, "H": 0.01}, "Y's_neighbours_Å": "H 1.02, H 1.02, Ge 1.82", "gap_at_Γ_eV": {"r²SCAN+rVV10": 2.0, "PBE0-D3(BJ)": 3.36}}, "atoms_about_M_at_the_top_Å": "Ge(M) 0.00 0.00 0.00; N(Y) 0.07 1.72 0.94; S 0.73 0.87 -1.95; S 1.20 -1.16 1.55; H(H) -1.26 1.07 1.68; S(X) -2.20 0.17 1.02; S -0.52 -2.10 -1.17; H -0.27 2.46 0.33; H 1.01 1.99 1.24; Ge -2.64 -1.74 2.26", "rates": {"25 °C": {"log10_prefactor_per_s": 15.3, "log10_rate_once_there_per_s": -13.5, "log10_rate_at_1_bar_per_s": -13.5, "its_range_over_the_methods": [-14.8, -11.9], "free_energy_of_reaction_eV": 0.93}, "400 °C": {"log10_prefactor_per_s": 13.8, "log10_rate_once_there_per_s": 1.1, "log10_rate_at_1_bar_per_s": -1.8, "its_range_over_the_methods": [-3.4, -1.6], "free_energy_of_reaction_eV": 1.47}, "900 °C": {"log10_prefactor_per_s": 13.4, "log10_rate_once_there_per_s": 6.1, "log10_rate_at_1_bar_per_s": 1.5, "its_range_over_the_methods": [0.6, 1.6], "free_energy_of_reaction_eV": 2.14}}}}, {"cell": 2, "atoms_M_and_X": [22, 71], "chosen_for": "being typical", "outcome": "The path has 2 saddles. The barrier counts from another minimum of the molecule's, which lies 0.58 eV under the path's start. The molecule rests on another atom than M, and the barrier includes its move from there, where it may split more easily.", "over_the_free_gas_and_the_bare_film_eV": {"before the top": {"r²SCAN+rVV10": -0.11, "r²SCAN": 0.12, "rev-vdW-DF2": -0.02, "PBE0-D3(BJ)": -0.14}, "top": {"r²SCAN+rVV10": 1.1, "r²SCAN": 1.35, "rev-vdW-DF2": 1.1, "PBE0-D3(BJ)": 1.09}, "products": {"r²SCAN+rVV10": 0.79, "r²SCAN": 1.04, "rev-vdW-DF2": 0.78, "PBE0-D3(BJ)": 0.79}}, "barrier_eV": {"r²SCAN+rVV10": 1.21, "r²SCAN": 1.23, "rev-vdW-DF2": 1.11, "PBE0-D3(BJ)": 1.23}, "r²SCAN+rVV10": {"zero-point_energies_to_add_eV": {"before the top": 0.13, "top": 0.09, "products": 0.0}, "top's_imaginary_wavenumber_with_the_rest_of_the_film_held_per_cm": 59, "each_step's_start,_saddle_and_end_over_the_path's_start,_at_the_search's_settings,_eV": [[0.0, 0.64, 0.15], [0.15, 0.49, 0.31]], "bare_film": {"M's_neighbours_Å": "S 2.22, S 2.22, S 2.23, S 2.24", "X's_neighbours_Å": "Ge 2.22, Ge 2.25", "angles_at_X_from_M_degrees": [100], "distances_Å": {"M–X": 2.22}, "Bader_charges": {"M": 1.38, "X": -0.67}, "gap_at_Γ_eV": {"r²SCAN+rVV10": 1.5, "PBE0-D3(BJ)": 2.79}}, "before the top": {"distances_Å": {"M–X": 2.22, "M–Y": 5.24, "Y–H": 1.03, "X–H": 3.41}, "Bader_charges": {"M": 1.39, "X": -0.69, "Y": -1.29, "H": 0.46}, "Y's_neighbours_Å": "H 1.02, H 1.03, H 1.03, Ge 2.17", "other_bonds_changed": {"made": {"Ge–N(Y)": 1}}, "gap_at_Γ_eV": {"r²SCAN+rVV10": 1.4, "PBE0-D3(BJ)": 2.71}}, "top": {"distances_Å": {"M–X": 3.07, "M–Y": 1.97, "Y–H": 1.04, "X–H": 2.04}, "Bader_charges": {"M": 1.51, "X": -0.83, "Y": -1.34, "H": 0.5}, "other_bonds_changed": {"made": {"Ge–S": 1}}, "gap_at_Γ_eV": {"r²SCAN+rVV10": 1.24, "PBE0-D3(BJ)": 2.69}}, "products": {"distances_Å": {"M–X": 4.01, "M–Y": 1.81, "Y–H": 3.44, "X–H": 1.35}, "Bader_charges": {"M": 1.6, "X": -0.3, "Y": -1.35, "H": 0.0}, "Y's_neighbours_Å": "H 1.02, H 1.02, Ge 1.81", "other_bonds_changed": {"made": {"Ge–S": 1}}, "gap_at_Γ_eV": {"r²SCAN+rVV10": 1.42, "PBE0-D3(BJ)": 2.72}}, "atoms_about_M_at_the_top_Å": "Ge(M) 0.00 0.00 0.00; N(Y) 0.34 0.79 1.77; S -1.01 1.89 -0.63; S 2.10 -0.29 -0.74; S -0.90 -1.78 -1.05; H(H) -0.34 0.32 2.40; H 0.16 1.81 1.75; H 1.30 0.65 2.17; S(X) -1.18 -1.54 2.38; Ge -3.26 -1.20 2.25", "rates": {"25 °C": {"log10_prefactor_per_s": 13.3, "log10_rate_once_there_per_s": -7.2, "log10_rate_at_1_bar_per_s": -15.3, "its_range_over_the_methods": [-19.5, -15.1], "free_energy_of_reaction_eV": 1.22}, "400 °C": {"log10_prefactor_per_s": 12.9, "log10_rate_once_there_per_s": 3.9, "log10_rate_at_1_bar_per_s": -4.4, "its_range_over_the_methods": [-6.3, -4.3], "free_energy_of_reaction_eV": 1.77}, "900 °C": {"log10_prefactor_per_s": 12.8, "log10_rate_once_there_per_s": 7.6, "log10_rate_at_1_bar_per_s": -0.6, "its_range_over_the_methods": [-1.6, -0.5], "free_energy_of_reaction_eV": 2.46}}}}, {"cell": 2, "atoms_M_and_X": [30, 90], "chosen_for": "being typical", "outcome": "The path has one saddle. The products' lowest form is 0.41 eV under the path's own end.", "over_the_free_gas_and_the_bare_film_eV": {"before the top": {"r²SCAN+rVV10": 0.07, "r²SCAN": 0.32, "rev-vdW-DF2": 0.13, "PBE0-D3(BJ)": 0.11}, "top": {"r²SCAN+rVV10": 0.93, "r²SCAN": 1.17, "rev-vdW-DF2": 0.93, "PBE0-D3(BJ)": 0.97}, "products": {"r²SCAN+rVV10": 0.48, "r²SCAN": 0.74, "rev-vdW-DF2": 0.49, "PBE0-D3(BJ)": 0.52}}, "barrier_eV": {"r²SCAN+rVV10": 0.86, "r²SCAN": 0.85, "rev-vdW-DF2": 0.81, "PBE0-D3(BJ)": 0.86}, "r²SCAN+rVV10": {"zero-point_energies_to_add_eV": {"before the top": 0.12, "top": -0.02, "products": 0.04}, "top's_imaginary_wavenumber_with_the_rest_of_the_film_held_per_cm": 200, "bare_film": {"M's_neighbours_Å": "S 2.22, S 2.22, S 2.23, S 2.23", "X's_neighbours_Å": "Ge 2.21, Ge 2.23", "angles_at_X_from_M_degrees": [109], "distances_Å": {"M–X": 2.23}, "Bader_charges": {"M": 1.39, "X": -0.69}, "gap_at_Γ_eV": {"r²SCAN+rVV10": 1.5, "PBE0-D3(BJ)": 2.79}}, "before the top": {"distances_Å": {"M–X": 2.38, "M–Y": 2.05, "Y–H": 1.02, "X–H": 2.61}, "Bader_charges": {"M": 1.53, "X": -0.75, "Y": -1.27, "H": 0.48}, "Y's_neighbours_Å": "H 1.02, H 1.03, H 1.03, Ge 2.05", "gap_at_Γ_eV": {"r²SCAN+rVV10": 1.55, "PBE0-D3(BJ)": 2.85}}, "top": {"distances_Å": {"M–X": 3.14, "M–Y": 1.85, "Y–H": 2.01, "X–H": 1.37}, "Bader_charges": {"M": 1.58, "X": -0.4, "Y": -1.3, "H": 0.11}, "gap_at_Γ_eV": {"r²SCAN+rVV10": 1.5, "PBE0-D3(BJ)": 2.79}}, "products": {"distances_Å": {"M–X": 3.6, "M–Y": 1.93, "Y–H": 3.78, "X–H": 1.35}, "Bader_charges": {"M": 1.53, "X": -0.3, "Y": -1.36, "H": 0.01}, "Y's_neighbours_Å": "H 1.03, H 1.03, Ge 1.93, Ge 2.11", "other_bonds_changed": {"made": {"Ge–N(Y)": 1}}, "gap_at_Γ_eV": {"r²SCAN+rVV10": 1.73, "PBE0-D3(BJ)": 3.05}}, "atoms_about_M_at_the_top_Å": "Ge(M) 0.00 0.00 0.00; N(Y) -0.51 -0.03 1.77; S 1.98 -1.01 -0.13; S -1.63 -1.34 -0.73; S -0.33 2.00 -0.97; H -1.21 -0.76 1.89; H -0.98 0.84 2.03; H(H) 1.25 0.53 2.56; S(X) 2.12 1.35 1.89; Ge 1.20 3.18 2.65", "rates": {"25 °C": {"log10_prefactor_per_s": 15.1, "log10_rate_once_there_per_s": 0.6, "log10_rate_at_1_bar_per_s": -10.2, "its_range_over_the_methods": [-14.3, -10.2], "free_energy_of_reaction_eV": 0.98}, "400 °C": {"log10_prefactor_per_s": 14.0, "log10_rate_once_there_per_s": 7.6, "log10_rate_at_1_bar_per_s": -1.7, "its_range_over_the_methods": [-3.5, -1.7], "free_energy_of_reaction_eV": 1.61}, "900 °C": {"log10_prefactor_per_s": 13.7, "log10_rate_once_there_per_s": 10.1, "log10_rate_at_1_bar_per_s": 1.5, "its_range_over_the_methods": [0.4, 1.5], "free_energy_of_reaction_eV": 2.39}}}, "doubts": ["Some of these results are doubtful; see the notes after them."], "notes_on_the_results": {"doubts": ["The path's own end is only 0.04 eV under its top, so the way on to the products' lowest form may pass higher."]}}, {"cell": 2, "atoms_M_and_X": [33, 52], "chosen_for": "a low top", "outcome": "The path has 2 saddles. With the molecule's atoms taken from the products, the film relaxes 0.36 eV under this bond's reference, so their energy counts from that film. The steps' energies, and any difference from the path's start or end, don't allow for that.", "over_the_free_gas_and_the_bare_film_eV": {"before the top": {"r²SCAN+rVV10": -1.96, "r²SCAN": -1.74, "rev-vdW-DF2": -1.73, "PBE0-D3(BJ)": -2.03}, "top": {"r²SCAN+rVV10": -0.29, "r²SCAN": -0.06, "rev-vdW-DF2": -0.16, "PBE0-D3(BJ)": -0.27}, "products": {"r²SCAN+rVV10": -0.54, "r²SCAN": -0.3, "rev-vdW-DF2": -0.4, "PBE0-D3(BJ)": -0.5}}, "barrier_eV": {"r²SCAN+rVV10": 1.67, "r²SCAN": 1.68, "rev-vdW-DF2": 1.57, "PBE0-D3(BJ)": 1.77}, "r²SCAN+rVV10": {"zero-point_energies_to_add_eV": {"before the top": 0.12, "top": -0.06, "products": -0.02}, "top's_imaginary_wavenumber_with_the_rest_of_the_film_held_per_cm": 794, "each_step's_start,_saddle_and_end_over_the_path's_start,_at_the_search's_settings,_eV": [[0.0, 1.66, 1.35], [1.35, 1.49, 1.04]], "bare_film": {"M's_neighbours_Å": "S 2.14, S 2.14, S 2.15", "X's_neighbours_Å": "Ge 2.15, Ge 2.31", "angles_at_X_from_M_degrees": [105], "distances_Å": {"M–X": 2.15}, "Bader_charges": {"M": 1.31, "X": -0.62}, "gap_at_Γ_eV": {"r²SCAN+rVV10": 1.5, "PBE0-D3(BJ)": 2.79}}, "before the top": {"distances_Å": {"M–X": 2.2, "M–Y": 1.99, "Y–H": 1.03, "X–H": 3.03}, "Bader_charges": {"M": 1.54, "X": -0.7, "Y": -1.3, "H": 0.47}, "Y's_neighbours_Å": "H 1.03, H 1.03, H 1.05, Ge 1.99", "gap_at_Γ_eV": {"r²SCAN+rVV10": 1.82, "PBE0-D3(BJ)": 3.15}}, "top": {"distances_Å": {"M–X": 2.36, "M–Y": 1.88, "Y–H": 1.63, "X–H": 1.49}, "Bader_charges": {"M": 1.55, "X": -0.56, "Y": -1.32, "H": 0.32}, "gap_at_Γ_eV": {"r²SCAN+rVV10": 1.7, "PBE0-D3(BJ)": 3.01}}, "products": {"distances_Å": {"M–X": 3.6, "M–Y": 1.82, "Y–H": 3.62, "X–H": 1.35}, "Bader_charges": {"M": 1.6, "X": -0.35, "Y": -1.33, "H": 0.02}, "Y's_neighbours_Å": "H 1.02, H 1.02, Ge 1.82", "other_bonds_changed": {"made": {"Ge(M)–S": 1}}, "gap_at_Γ_eV": {"r²SCAN+rVV10": 2.02, "PBE0-D3(BJ)": 3.54}}, "atoms_about_M_at_the_top_Å": "Ge(M) 0.00 0.00 0.00; N(Y) 0.13 0.03 1.87; S 0.13 -1.96 -0.95; S -1.43 1.42 -0.83; H(H) 1.55 0.71 1.47; S(X) 2.14 1.00 0.13; H -0.71 0.44 2.31; H 0.27 -0.90 2.27; Ge 3.71 -0.72 -0.02", "rates": {"25 °C": {"log10_prefactor_per_s": 15.5, "log10_rate_once_there_per_s": -12.8, "log10_rate_at_1_bar_per_s": -12.8, "its_range_over_the_methods": [-14.4, -11.1], "free_energy_of_reaction_eV": -0.13}, "400 °C": {"log10_prefactor_per_s": 14.1, "log10_rate_once_there_per_s": 1.6, "log10_rate_at_1_bar_per_s": 1.6, "its_range_over_the_methods": [0.9, 2.3], "free_energy_of_reaction_eV": 0.42}, "900 °C": {"log10_prefactor_per_s": 13.7, "log10_rate_once_there_per_s": 6.5, "log10_rate_at_1_bar_per_s": 6.3, "its_range_over_the_methods": [5.6, 6.3], "free_energy_of_reaction_eV": 1.08}}}}, {"cell": 2, "atoms_M_and_X": [33, 93], "chosen_for": "a low top", "outcome": "The path has one saddle. M and X stay bonded in the products.", "over_the_free_gas_and_the_bare_film_eV": {"before the top": {"r²SCAN+rVV10": -1.95, "r²SCAN": -1.73, "rev-vdW-DF2": -1.73, "PBE0-D3(BJ)": -2.04}, "top": {"r²SCAN+rVV10": -0.29, "r²SCAN": -0.06, "rev-vdW-DF2": -0.17, "PBE0-D3(BJ)": -0.28}, "products": {"r²SCAN+rVV10": -0.67, "r²SCAN": -0.44, "rev-vdW-DF2": -0.53, "PBE0-D3(BJ)": -0.68}}, "barrier_eV": {"r²SCAN+rVV10": 1.67, "r²SCAN": 1.67, "rev-vdW-DF2": 1.55, "PBE0-D3(BJ)": 1.75}, "r²SCAN+rVV10": {"zero-point_energies_to_add_eV": {"before the top": 0.12, "top": -0.05, "products": 0.0}, "top's_imaginary_wavenumber_with_the_rest_of_the_film_held_per_cm": 859, "bare_film": {"M's_neighbours_Å": "S 2.14, S 2.14, S 2.15", "X's_neighbours_Å": "Ge 2.14, Ge 2.34", "angles_at_X_from_M_degrees": [100], "distances_Å": {"M–X": 2.14}, "Bader_charges": {"M": 1.31, "X": -0.66}, "gap_at_Γ_eV": {"r²SCAN+rVV10": 1.5, "PBE0-D3(BJ)": 2.79}}, "before the top": {"distances_Å": {"M–X": 2.19, "M–Y": 2.0, "Y–H": 1.03, "X–H": 3.11}, "Bader_charges": {"M": 1.53, "X": -0.73, "Y": -1.3, "H": 0.48}, "Y's_neighbours_Å": "H 1.03, H 1.03, H 1.05, Ge 2.00", "gap_at_Γ_eV": {"r²SCAN+rVV10": 1.92, "PBE0-D3(BJ)": 3.25}}, "top": {"distances_Å": {"M–X": 2.34, "M–Y": 1.88, "Y–H": 1.6, "X–H": 1.51}, "Bader_charges": {"M": 1.55, "X": -0.6, "Y": -1.34, "H": 0.31}, "gap_at_Γ_eV": {"r²SCAN+rVV10": 1.83, "PBE0-D3(BJ)": 3.15}}, "products": {"distances_Å": {"M–X": 2.35, "M–Y": 1.82, "Y–H": 2.79, "X–H": 1.37}, "Bader_charges": {"M": 1.59, "X": -0.36, "Y": -1.33, "H": 0.08}, "Y's_neighbours_Å": "H 1.02, H 1.02, Ge 1.82", "gap_at_Γ_eV": {"r²SCAN+rVV10": 1.81, "PBE0-D3(BJ)": 3.14}}, "atoms_about_M_at_the_top_Å": "Ge(M) 0.00 0.00 0.00; N(Y) -0.52 -1.26 1.29; S -1.46 1.48 -0.64; S 1.95 0.91 0.41; H(H) -0.28 -2.19 0.03; S(X) 0.15 -1.88 -1.38; H 0.13 -1.30 2.08; H -1.47 -1.13 1.67; Ge -2.04 -1.88 -2.23", "rates": {"25 °C": {"log10_prefactor_per_s": 15.3, "log10_rate_once_there_per_s": -12.8, "log10_rate_at_1_bar_per_s": -12.8, "its_range_over_the_methods": [-14.3, -11.0], "free_energy_of_reaction_eV": -0.22}, "400 °C": {"log10_prefactor_per_s": 13.9, "log10_rate_once_there_per_s": 1.4, "log10_rate_at_1_bar_per_s": 1.4, "its_range_over_the_methods": [0.8, 2.3], "free_energy_of_reaction_eV": 0.38}, "900 °C": {"log10_prefactor_per_s": 13.5, "log10_rate_once_there_per_s": 6.4, "log10_rate_at_1_bar_per_s": 6.1, "its_range_over_the_methods": [5.5, 6.1], "free_energy_of_reaction_eV": 1.11}}}}, {"cell": 3, "atoms_M_and_X": [10, 64], "chosen_for": "a low top", "no_result": "r²SCAN+rVV10 gave no result here. Other bonds reacted."}, {"cell": 3, "atoms_M_and_X": [27, 40], "chosen_for": "low products", "outcome": "The path has 2 saddles.", "over_the_free_gas_and_the_bare_film_eV": {"before the top": {"r²SCAN+rVV10": -0.59, "r²SCAN": -0.38, "rev-vdW-DF2": -0.48, "PBE0-D3(BJ)": -0.56}, "top": {"r²SCAN+rVV10": 0.33, "r²SCAN": 0.56, "rev-vdW-DF2": 0.44, "PBE0-D3(BJ)": 0.29}, "products": {"r²SCAN+rVV10": -0.09, "r²SCAN": 0.16, "rev-vdW-DF2": 0.04, "PBE0-D3(BJ)": -0.03}}, "barrier_eV": {"r²SCAN+rVV10": 0.92, "r²SCAN": 0.94, "rev-vdW-DF2": 0.92, "PBE0-D3(BJ)": 0.86}, "r²SCAN+rVV10": {"zero-point_energies_to_add_eV": {"before the top": 0.13, "top": -0.04, "products": 0.03}, "top's_imaginary_wavenumber_with_the_rest_of_the_film_held_per_cm": 238, "each_step's_start,_saddle_and_end_over_the_path's_start,_at_the_search's_settings,_eV": [[0.0, 0.53, 0.12], [0.12, 0.89, 0.49]], "bare_film": {"M's_neighbours_Å": "S 2.41, S 2.42", "X's_neighbours_Å": "Ge 2.18, Ge 2.42", "angles_at_X_from_M_degrees": [89], "distances_Å": {"M–X": 2.42}, "Bader_charges": {"M": 0.89, "X": -0.76}, "gap_at_Γ_eV": {"r²SCAN+rVV10": 1.73, "PBE0-D3(BJ)": 3.0}}, "before the top": {"distances_Å": {"M–X": 2.44, "M–Y": 2.07, "Y–H": 1.02, "X–H": 2.96}, "Bader_charges": {"M": 0.97, "X": -0.77, "Y": -1.3, "H": 0.46}, "Y's_neighbours_Å": "H 1.02, H 1.02, H 1.03, Ge 2.07", "gap_at_Γ_eV": {"r²SCAN+rVV10": 1.78, "PBE0-D3(BJ)": 3.06}}, "top": {"distances_Å": {"M–X": 4.36, "M–Y": 1.82, "Y–H": 2.53, "X–H": 1.35}, "Bader_charges": {"M": 1.03, "X": -0.31, "Y": -1.38, "H": 0.01}, "gap_at_Γ_eV": {"r²SCAN+rVV10": 1.81, "PBE0-D3(BJ)": 3.11}}, "products": {"distances_Å": {"M–X": 4.26, "M–Y": 2.04, "Y–H": 4.23, "X–H": 1.35}, "Bader_charges": {"M": 0.98, "X": -0.32, "Y": -1.35, "H": -0.01}, "Y's_neighbours_Å": "H 1.02, H 1.03, Ge 2.04, Ge 2.08", "other_bonds_changed": {"made": {"Ge(M)–S": 1, "Ge–N(Y)": 1}}, "gap_at_Γ_eV": {"r²SCAN+rVV10": 1.83, "PBE0-D3(BJ)": 3.11}}, "atoms_about_M_at_the_top_Å": "Ge(M) 0.00 0.00 0.00; N(Y) -1.15 -1.30 -0.55; S -1.05 0.29 2.10; H -1.05 -1.69 -1.48; H -1.69 -1.91 0.05; S 1.98 -2.11 0.76; H(H) -3.62 -1.27 -1.08; Ge -3.66 1.36 -1.08; S(X) -4.32 -0.55 -0.17", "rates": {"25 °C": {"log10_prefactor_per_s": 15.8, "log10_rate_once_there_per_s": 0.3, "log10_rate_at_1_bar_per_s": 0.2, "its_range_over_the_methods": [-3.2, 1.0], "free_energy_of_reaction_eV": 0.39}, "400 °C": {"log10_prefactor_per_s": 14.7, "log10_rate_once_there_per_s": 7.8, "log10_rate_at_1_bar_per_s": 3.6, "its_range_over_the_methods": [1.9, 3.9], "free_energy_of_reaction_eV": 1.01}, "900 °C": {"log10_prefactor_per_s": 14.4, "log10_rate_once_there_per_s": 10.5, "log10_rate_at_1_bar_per_s": 4.9, "its_range_over_the_methods": [3.9, 5.0], "free_energy_of_reaction_eV": 1.79}}}, "doubts": ["Some of these results are doubtful; see the notes after them."], "notes_on_the_results": {"doubts": ["With the gas taken from the path's start, the film relaxes to a form 0.39 eV over its first, so energies over the bare film may be too high by as much, and the barrier off by as much."]}}], "run_times": ["r²SCAN+rVV10 relaxation of the film alone, in VASP, 3 runs (102 atoms): 590 to 941 s each on 16 vCPUs (AMD EPYC).", "a search for the reaction's paths with the learned potential PET-MAD and D3(BJ), 3 runs (106 atoms): 4,323 to 9,584 s each on 8 vCPUs (AMD EPYC, Intel Xeon).", "r²SCAN+rVV10 search for the saddle and its two sides, in VASP, with the learned potential PET-MAD choosing the steps, 7 runs (106 atoms): 5,608 to 20,168 s each on 16 vCPUs (AMD EPYC, Intel Xeon).", "r²SCAN+rVV10 relaxation of the products, in VASP, with the learned potential PET-MAD choosing the steps, 7 runs (106 atoms): 558 to 3,513 s each on 16 vCPUs (AMD EPYC, Intel Xeon).", "r²SCAN+rVV10 relaxation of the film once the gas is taken out, in VASP, with the learned potential PET-MAD choosing the steps, 7 runs (102 atoms): 1,601 to 2,992 s each on 16 vCPUs (AMD EPYC, Intel Xeon).", "single points in r²SCAN+rVV10, then rev-vdW-DF2, then r²SCAN, then PBE0-D3(BJ), in VASP, 23 runs (4 to 106 atoms): 165 to 7,825 s each on 16 vCPUs (AMD EPYC, Intel Xeon).", "r²SCAN+rVV10 vibrations of the reacting atoms, by finite differences, in VASP, 24 runs (102 to 106 atoms): 1,833 to 8,702 s each on 16 vCPUs (AMD EPYC, Intel Xeon).", "r²SCAN+rVV10 single points with no spin, opposed spins and as a triplet, in VASP, 12 runs (106 atoms): 1,707 to 5,346 s each on 16 vCPUs (AMD EPYC, Intel Xeon).", "r²SCAN+rVV10 relaxation and vibrations of the free gas, in VASP (4 atoms): 650 s on 16 vCPUs (Intel Xeon)."]}